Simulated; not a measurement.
{"formula": "YMo3B7", "space_group": "Pnma", "property": "Bader charges", "method": {"name": "r²SCAN, with Bader's analysis of the density", "program": "our DFT code", "known_error": "In our tests on over 100 crystals, our DFT code's and VASP's mean charges of an element differed by 0.01 e in the median, and by about 0.3 e at most, in perchlorates, where our DFT code's match a calculation with all the electrons."}, "notes": ["Sites are numbered by element in the order of the structure's list, and are given only where an element's atoms differ by 0.05 e or more.", "A Bader charge is not an oxidation state: in a salt it's usually smaller, and in an alloy it also counts how the atoms share the space.", "Our own script averages the atoms' charges, and gives any maximum of the density on a bond between two like atoms of a non-metal or metalloid to those atoms.", "Electrons between the atoms, as in an electride, count as an atom's unless the density has a maximum there."], "values": {"mean_charges_e": {"Y": 1.66, "Mo": 0.86, "B": -0.6}, "charges_of_unlike_sites_e": {"Mo1": 1.04, "Mo2": 0.75, "Mo3": 0.78, "B1": -0.75, "B2": -0.57, "B3": -0.55, "B4": -0.59, "B5": -0.62, "B6": -0.6, "B7": -0.53}, "mean_basin_volumes_Å3": {"Y": 13.2, "Mo": 12.7, "B": 8.3}}, "structure": {"cell": {"a": 11.007, "b": 3.097, "c": 12.864}, "sites": [["Y", "4c", 0.0508, 0.25, 0.1919], ["Mo", "4c", 0.1182, 0.25, 0.4733], ["Mo", "4c", 0.1601, 0.25, 0.9361], ["Mo", "4c", 0.1842, 0.25, 0.7016], ["B", "4c", 0.2515, 0.25, 0.3266], ["B", "4c", 0.2696, 0.25, 0.0816], ["B", "4c", 0.3138, 0.25, 0.5667], ["B", "4c", 0.3336, 0.25, 0.8333], ["B", "4c", 0.4321, 0.25, 0.1153], ["B", "4c", 0.4624, 0.25, 0.5181], ["B", "4c", 0.4893, 0.25, 0.8635]], "relaxed_in": "r²SCAN", "starting_structure": "a measured one from the Crystallography Open Database"}, "ground_state": {"method": "r²SCAN", "program": "our DFT code", "energy_above_hull_meV_per_atom": 0, "magnetic_order": "none"}, "run_times": {"this_property": ["Our DFT code, r²SCAN single point with Bader charges (44 atoms, 216 k-points): 41 s on 16 vCPUs (AMD EPYC)."]}}